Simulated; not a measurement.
{"formula": "NiV2O6", "space_group": "P-1", "property": "surface energy and band edges", "of": {"face": "(0 1 0)", "termination": "3 O, with V at 0.40 Å beneath it as cut"}, "method": {"name": "r²SCAN+U (U = 2.4 eV on Ni and 1 eV on V) on a slab, with HSE06 for the band edges that are marked so", "program": "dft", "known_error": "Magnets with a gap are untested, and on ten faces of other crystals ionisation energies were on average 0.8 eV too low in r²SCAN and 0.4 eV off in HSE06, and up to 1.7 and 1.1 too low. No slab in those tests had a U."}, "notes": ["The slab was started in the crystal's magnetic order, and no other was tried at the face.", "The band edges are the crystal's own, and leave out the face's states in the gap.", "The moments are sizes, for each element's outermost atoms, however deep those lie. Each is within a sphere whose radius is about 0.4 of its atom's shortest bond, so a change in that bond at the face changes the value by that alone.", "The cut breaks 14.2 V–O (1.68 to 2.15 Å) bonds per nm², for the two new faces together.", "With a U, the d or f electrons at a face may have several states, and no other was sought.", "The slab is bare and stoichiometric. A learned potential (PET-OMat) chose its cut and starting positions, from which r²SCAN+U relaxed it, with its middle held. A reconstruction may have been missed.", "The remaining notes are on the crystal's structure and ground state.", "In our tests on oxides of divalent Mn or Ni, the gap in r²SCAN with a U was mostly too narrow, by up to 1.8 eV.", "r²SCAN+U can choose the wrong magnetic order, or give one to a crystal that really has none."], "caution": "Some of these results are doubtful; see the notes after them.", "values": {"surface_energy_J_per_m2": 0.52, "ionisation_energy_eV": 7.9, "electron_affinity_eV": 5.68, "ionisation_energy_hse06_eV": 8.61, "electron_affinity_hse06_eV": 5.35, "gap_at_face_eV": 2.12, "filled_surface_states_above_valence_top_eV": 0.11, "tensile_surface_stress_averaged_over_directions_N_per_m": -0.4, "outer_atoms_move_out_from_slab_middle_A": {"O": {"least": -0.63, "greatest": 0.34}}, "moment_within_spheres_of_topmost_atoms_μB": {"Ni": 1.63}, "their_moment_within_spheres_in_the_crystal_μB": {"Ni": 1.67}}, "structure": {"cell": {"a": 4.793, "b": 7.142, "c": 8.793, "alpha": 102.13, "beta": 90.19, "gamma": 94.42}, "sites": [["Ni", "1a", 0, 0, 0], ["Ni", "2i", 0.0082, 0.0132, 0.6671], ["V", "2i", 0.1176, 0.5828, 0.7632], ["V", "2i", 0.4527, 0.7151, 0.107], ["V", "2i", 0.4545, 0.7145, 0.4688], ["O", "2i", 0.1109, 0.8236, 0.8013], ["O", "2i", 0.1699, 0.8476, 0.1402], ["O", "2i", 0.1691, 0.8458, 0.4807], ["O", "2i", 0.2079, 0.5252, 0.2541], ["O", "2i", 0.2948, 0.5237, 0.5852], ["O", "2i", 0.2946, 0.526, 0.9225], ["O", "2i", 0.3442, 0.1662, 0.3914], ["O", "2i", 0.3458, 0.1648, 0.9912], ["O", "2i", 0.3655, 0.2114, 0.7002]], "relaxed_in": "r²SCAN+U (U = 2.4 eV on Ni and 1 eV on V)", "starting_structure": "a measured one from the Crystallography Open Database", "slab": {"atoms": 81, "thickness_A": 20.9, "surface_cell": {"a": 4.79, "b": 8.79, "gamma": 89.8}}}, "ground_state": {"method": "r²SCAN+U", "program": "dft", "energy_above_hull_meV_per_atom": 0, "magnetic_order": "ferromagnetic", "kind_of_order_is_decided_in_this_method": false}, "notes_on_the_results": {"notes": ["Relaxing forms new Ni–O bonds of 1.98 Å.", "It moves O atoms by up to 2.8 Å, so the values are of a face that has rearranged, and may no longer end as it was cut.", "The remaining notes are on the crystal's structure and ground state.", "The magnetic order is undecided, since the lowest states are too close to rank with confidence.", "The gap depends on the order: in r²SCAN+U and on the same k-points, another state, with opposed spins and no net moment, has a gap that is 0.09 eV wider."]}, "run_times": {"this_property": ["The learned potential PET-OMat, first guess at the structure, which DFT may not use (27 atoms): 10 s on 4 vCPUs (AMD EPYC).", "The learned potential PET-OMat, screening and relaxations of candidate slabs, 4 runs: from 2.7 min (at most 96 atoms, 1 face) to 9.7 min (at most 96 atoms, 12 faces) on 16 vCPUs (AMD EPYC), summing to 25 min.", "r²SCAN+U relaxation in a fixed cell, 4 runs (spin-polarised, cell with vacuum): from 5.7 min (54 atoms, 8 k-points, 8 steps) to 9.3 min (81 atoms, 4 k-points, 7 steps) on 16 vCPUs (AMD EPYC), summing to 29 min.", "r²SCAN+U relaxation in a fixed cell, 2 runs (135 atoms, 4 k-points, spin-polarised, cell with vacuum): 13 min (6 steps) and 18 min (8 steps) on 32 vCPUs (AMD EPYC).", "r²SCAN+U single point, 10 runs (spin-polarised): from 30 s (27 atoms, 42 k-points) to 3.4 min (81 atoms, 9 k-points, cell with vacuum) on 16 vCPUs, summing to 21 min.", "r²SCAN+U single point, 2 runs (135 atoms, spin-polarised, cell with vacuum): 3.5 min (6 k-points) and 4.5 min (9 k-points) on 32 vCPUs (AMD EPYC).", "r²SCAN+U single point with band energies, 3 runs (spin-polarised, cell with vacuum): from 9.2 min (81 atoms, 15 k-points, bands at 29 k-points) to 18 min (135 atoms, 6 k-points, bands at 17 k-points) on 32 vCPUs, summing to 44 min.", "r²SCAN+U single point with band energies (27 atoms, 30 k-points, bands at 1 k-point, spin-polarised): 22 s on 16 vCPUs (AMD EPYC).", "HSE06 single point with band energies (27 atoms, 30 k-points, bands at 3 k-points, spin-polarised): 16 min on 16 vCPUs (Intel Xeon).", "HSE06 single point (54 atoms, 6 k-points, spin-polarised, cell with vacuum): 31 min on 16 vCPUs (AMD EPYC).", "HSE06 single point, 2 runs (81 atoms, 4 k-points, spin-polarised, cell with vacuum): 52 to 57 min each on 32 vCPUs (AMD EPYC).", "Together these used 134 vCPU-hours.", "These runs were for 3 cuts of its faces together."]}}